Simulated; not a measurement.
{"formula": "Ag8InSn2", "space_group": "C2/m", "property": "optical response and colour of a metal", "method": {"name": "r²SCAN", "program": "dft", "known_error": "In our tests on 21 metals, its reflectance near 633 nm missed the measured one by 4 percentage points in the median, but by 19 to 28 in copper, TiN and AuAl₂, and in an earlier test by 38 in VN."}, "notes": ["The spectrum is that of independent particles, without local fields or spin–orbit coupling. The free electrons' damping isn't calculated, but taken as 0.1 eV. The transitions between bands are smeared by 0.1 eV, and their lifetimes, which would smooth peaks and dips, are left out.", "A reflectance is a flat surface's at normal incidence, and the colour is that of its mirror reflection in daylight. They and ε are means over polarisations. The film is free-standing and has that mean ε, and the sunlight is AM1.5G. The sphere is far smaller than the wavelength, and a value for a range is a mean over photon energy.", "r²SCAN puts the filled d bands of Ag too high, so any transitions from them begin too low, in a true metal by some tenths of an eV.", "The lowest plasmon is taken as the first energy at which ε₁ rises through zero with an ε₂ under 2, or under 5 if that zero is sharp. The strongest peak of energy loss can lie far higher. Over 8 eV ε₁ often grazes zero, so the plasmon can be many eV wide, and another zero could have counted. Its energy hasn't been tested against measurement.", "The remaining notes are on the crystal's structure and ground state.", "r²SCAN puts grey tin, the reference for Sn, about 0.1 eV per atom too far below white tin, the metal (against the real difference in Mehl et al., arXiv:2010.07168). So a metal's formation energy can be about 0.1 eV too high for each Sn atom, as our fit to measured intermetallics also finds, with a wide scatter. That changes its energy above the hull only where elemental Sn is a competing phase."], "values": {"unscreened_plasma_energy_of_free_electrons_eV": 5.36, "least_unscreened_plasma_energy_over_polarisations_eV": 5.12, "polarisation_of_plasmon_and_onset": "none, as they are those of the mean ε", "lowest_plasmon_eV": 8.99, "interband_onset_eV": null, "reflectance_percent": {"450 nm": 66, "550 nm": 67, "633 nm": 68, "650 nm": 68}, "permittivity_at_633_nm": {"ε1": -12, "ε2": 19}, "interband_ε2": {"0.5 eV": 87, "0.75 eV": 69, "1 eV": 48, "1.25 eV": 33, "1.5 eV": 24, "2 eV": 18, "3 eV": 9.1, "5 eV": 3.4}, "plasmonic_quality_−ε1/ε2_at_633_nm": 0.64, "colour_CIELAB": {"L*": 86, "a*": -1, "b*": 1, "C*": 1}, "sunlight_absorbed_by_an_opaque_piece_percent": 28, "daylight_through_a_10_nm_film_percent": 23, "width_of_hyperbolic_range_eV": 0.0, "absorption_of_a_small_sphere_in_water_um2_per_um3": {"400 to 700 nm": 17, "700 to 1350 nm": 3.6}, "mean_interband_ε2_from_800_to_2500_nm": 50}, "structure": {"cell": {"a": 7.131, "b": 13.06, "c": 5.214, "beta": 113.8}, "sites": [["Ag", "4g", 0, 0.2226, 0], ["Ag", "4i", 0.4257, 0, 0.2143], ["Ag", "8j", 0.2089, 0.1113, 0.7066], ["In", "2a", 0, 0, 0], ["Sn", "4h", 0, 0.3028, 0.5]], "relaxed_in": "r²SCAN", "starting_structure": "a calculated one from the Alexandria database"}, "ground_state": {"method": "r²SCAN", "program": "dft", "energy_above_hull_meV_per_atom": 118, "magnetic_order": "none"}, "notes_on_the_results": {"notes": ["The free electrons' plasma energy is 5.36 eV (5.5 along b, 5.4 at 55° from a and 5.1 at 31° from c). With the transitions between bands, the lowest plasmon lies at 8.99 eV, where the mean ε₁ rises through zero and ε₂, with the free electrons' part, is 1.9.", "The mean ε₂ of the transitions between bands is already over 1 at 0.3 eV, the lowest energy that is looked at, so no onset is given. A clear window, in which it stays under 1 just above the plasmon, is looked for only where the plasmon lies under 5 eV.", "The absorption of a small sphere of it in water has no strong, clear peak between 0.5 and 5 eV, but rises to 140 μm² per μm³ by 5 eV. The sphere's plasmon needs ε₁ near −3.5 and a small ε₂."]}, "run_times": {"this_property": ["r²SCAN single point with independent-particle optics (11 atoms, 280 k-points, 140-point k-mesh for the optics, 163 bands, k·p interpolation between the k-points): 56 s on 16 vCPUs (Intel Xeon)."]}}